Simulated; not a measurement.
{"material": "amorphous SiO₂/largely crystalline HfO₂ with an oxide layer of 50% Mo and 50% P", "family": "dipole layers between amorphous silica and largely crystalline hafnia", "design": {"dopant": "Mo", "codopant": "P", "share": 50}, "added_cations_1e14_per_cm2": {"Mo": 3.63, "P": 3.63}, "method": "Learned potentials made this structure. NEP89 quenched the two films, and PET-MAD relaxed them, and then, with every mass set to 25 u, melted the middle of the stack at 5000 K, held it at 3200 K for 4.5 ps, cooled it to 1400 K in 9 ps and then to 100 K, and relaxed it. r²SCAN at 500 eV (PAW, Γ point, dipole correction) then relaxed it for up to 12 steps, towards 0.12 eV/Å. Atoms tagged 0 stayed where the potentials put them, and those tagged 2 moved as one body. The undoped stacks' and crystalline oxides' values were calculated beforehand in the DFT code, with the same PAW files. A threshold shift is the vacuum step of a blank, which is the same stack with a layer of HfO₂, less this stack's. In trials with P alone, no chain of bonds joined the silica to the hafnia in 3 of 16 cells. The shift of such a cell is that of two separate faces with the oxide between them, and not of a bonded gate stack.", "check_against_measurements": "This method missed its check: for six elements, differences between mean shifts were 0.32 V off, where 0.25 was allowed and predicting no change gives 0.44. That supports a large change's direction, and not its size. The other quantities are unchecked. No measured shift was compared for Mo. No measured shift was compared for P.", "limits": "There is no silicon channel, gate metal or fixed charge, and the layer was put at the interface by hand. The potentials have no explicit long-range electrostatics. PET-MAD's energies favour large dipoles more than r²SCAN's do, so it probably exaggerates differences between layers. The slab's free faces can set its gap. The melt's height is fixed by an assumed volume for each oxide, which the added thickness mostly repeats.", "note": "This is one small glass. Its step scatters from glass to glass by 0.6 to 1.2 V, depending on the layer, so only the mean of many is a prediction. A state's shares are as the DFT code divides it among the atoms, and another division would give other shares.", "zero_of_the_shifts": "The blank only adds HfO₂ to HfO₂, which should shift nothing, yet its vacuum step lies 0.26 ± 0.05 V from that of the stack with no layer, for an unknown cause. So the zero of these shifts is unsure by about that much, and those from the blank were mostly more negative than the measured ones.", "threshold_shift_of_all_cells_V": {"mean": -0.335, "standard_error": 0.084, "cells": 124, "mean_from_the_stack_with_no_layer": -0.061}, "r2SCAN": {"vacuum_step_hafnia_less_silica_eV": -0.025, "slab_gap_eV": 1.399, "highest_filled_state_shares": {"O": 0.94, "Si": 0.0, "Hf": 0.06, "P": 0.0, "Mo": 0.0}, "lowest_empty_state_shares": {"O": 0.36, "Si": 0.02, "Hf": 0.0, "P": 0.01, "Mo": 0.61}, "threshold_shift_V": -1.583, "largest_force_left_eV_per_angstrom": 0.086, "dopants": {"Mo": {"effective_coordination_number": 3.89, "oxygen_bond_angstrom": 1.78, "share_of_its_oxygens_on_Si": 0.29, "share_of_its_oxygens_on_Hf": 0.35}, "P": {"effective_coordination_number": 3.82, "oxygen_bond_angstrom": 1.537, "share_of_its_oxygens_on_Si": 0.07, "share_of_its_oxygens_on_Hf": 0.57}}, "Si_O_Si_bridges": 45, "oxygens_on_one_Si": 6, "O_O_bonds": 0}, "structure_from_the_learned_potentials": {"cell_angstrom": [10.5, 10.5, 30.0], "elements": "O O O Si O Si O Si O O O Si Si O Si O Si O O Si O O O Si Si O O O Si Si O Si O Si O Si O Si O Si O O Si O Si O O O O Si O O O O O O O O O O Si O Si O Si O O O O O Si O Hf Hf O Hf O O O O O O Hf O Hf Hf O Hf O Hf O O O O O Hf Hf Hf O O Hf O Hf O O O O Hf Hf O O O Hf O O O Hf O O Hf O O O Hf O O O O O O Hf O Hf O O O Hf O O Hf O O Hf O O O P O O P O Mo Mo O O O Mo O O O O O O P O P O O O O O O Mo O", "tags": "111010011010001111101001000000111001010101100100101101010011110010001110222112122122121111221112111212121121212122121122212221212111212212121221111111111111111111111111111111", "positions_angstrom": [[2.524, 5.898, 9.737], [2.243, 9.168, 16.198], [4.726, 0.152, 9.643], [3.048, 6.274, 8.262], [5.732, 6.0, 9.871], [3.704, 4.766, 5.797], [3.866, 1.414, 7.307], [2.164, 9.463, 11.443], [10.144, 9.348, 9.505], [5.513, 8.206, 5.182], [5.247, 6.551, 12.464], [8.765, 9.824, 6.115], [5.03, 0.634, 8.124], [2.208, 0.648, 5.358], [10.148, 8.52, 10.913], [8.727, 8.475, 11.646], [5.65, 7.242, 8.821], [0.328, 7.029, 10.77], [8.497, 1.414, 9.63], [8.962, 6.721, 6.306], [6.492, 8.689, 16.199], [8.94, 5.704, 7.586], [10.147, 10.12, 5.27], [1.871, 6.583, 11.062], [7.987, 1.631, 8.101], [7.657, 6.452, 5.335], [0.04, 3.918, 8.743], [5.44, 9.821, 7.233], [5.764, 9.775, 5.626], [8.961, 4.293, 8.382], [2.693, 7.916, 11.518], [5.664, 9.677, 10.543], [0.596, 1.408, 9.328], [3.611, 1.467, 5.707], [2.461, 5.691, 5.194], [5.423, 8.04, 13.008], [8.666, 0.412, 7.305], [8.192, 3.867, 11.163], [1.766, 6.825, 7.441], [0.858, 10.311, 8.95], [6.324, 6.992, 7.38], [7.994, 4.367, 9.642], [2.865, 4.022, 11.729], [6.371, 1.542, 8.174], [6.106, 6.777, 5.774], [9.05, 0.552, 12.225], [8.414, 3.063, 7.452], [5.112, 5.533, 5.371], [9.806, 3.355, 11.154], [1.471, 6.856, 5.832], [6.267, 8.513, 9.61], [2.16, 9.915, 9.875], [4.819, 0.511, 5.03], [2.096, 5.395, 12.138], [8.879, 8.308, 6.711], [4.458, 4.299, 11.413], [3.632, 4.993, 7.417], [3.628, 3.132, 5.384], [0.63, 9.359, 11.912], [7.404, 2.543, 11.65], [7.996, 1.146, 11.136], [6.845, 0.033, 11.201], [1.202, 9.896, 5.777], [1.726, 8.403, 5.297], [5.678, 5.414, 11.392], [1.096, 9.805, 7.381], [4.09, 7.516, 8.46], [7.354, 10.024, 5.298], [7.188, 4.964, 11.88], [1.949, 3.249, 10.607], [0.474, 2.936, 9.983], [10.402, 6.494, 5.564], [4.13, 9.281, 24.536], [9.387, 9.276, 24.548], [5.276, 0.528, 24.97], [3.052, 9.314, 20.856], [4.15, 0.396, 17.766], [0.35, 2.276, 23.151], [1.463, 8.018, 21.129], [5.602, 5.78, 23.151], [5.273, 4.031, 24.965], [9.722, 7.277, 17.452], [4.126, 5.777, 24.535], [8.132, 2.276, 22.965], [0.511, 0.736, 19.534], [1.468, 0.528, 23.433], [9.574, 3.929, 21.262], [8.095, 8.576, 17.643], [7.058, 2.17, 19.044], [8.339, 3.375, 17.783], [0.353, 9.278, 23.153], [8.128, 5.78, 22.964], [1.694, 0.488, 21.299], [0.914, 0.844, 17.386], [6.946, 4.093, 21.419], [1.462, 7.527, 23.429], [0.611, 3.977, 19.802], [8.483, 5.706, 20.851], [4.356, 3.944, 20.866], [2.836, 0.533, 24.908], [3.203, 2.413, 20.911], [0.03, 7.522, 24.963], [5.007, 5.898, 20.867], [5.272, 7.528, 24.966], [8.416, 6.183, 15.628], [3.327, 5.174, 16.387], [8.091, 0.528, 24.926], [5.845, 0.596, 18.99], [4.127, 2.277, 24.538], [6.939, 0.594, 21.22], [2.875, 5.774, 22.946], [2.834, 2.993, 13.019], [1.464, 4.026, 23.43], [2.881, 9.289, 22.948], [1.705, 3.819, 21.396], [5.608, 9.281, 23.156], [8.162, 2.529, 20.837], [10.414, 5.849, 19.79], [2.833, 4.029, 24.904], [9.384, 2.274, 24.548], [0.348, 5.775, 23.148], [6.729, 6.91, 21.186], [8.087, 7.529, 24.921], [6.718, 4.029, 23.447], [0.029, 4.025, 24.965], [5.929, 6.367, 15.492], [2.88, 2.276, 22.947], [1.864, 2.248, 19.4], [2.833, 7.53, 24.898], [9.81, 4.73, 17.125], [8.374, 9.602, 20.816], [4.286, 7.687, 16.933], [9.382, 5.774, 24.547], [4.292, 0.593, 20.382], [8.086, 4.027, 24.921], [8.136, 9.286, 22.965], [0.422, 7.731, 19.46], [0.034, 0.525, 24.968], [4.14, 7.7, 20.863], [6.722, 0.529, 23.45], [7.041, 9.441, 19.148], [5.607, 2.278, 23.157], [6.717, 7.529, 23.448], [9.753, 2.486, 19.076], [1.996, 9.72, 19.018], [8.015, 4.646, 19.224], [7.803, 0.71, 16.048], [6.948, 8.407, 13.416], [7.134, 6.707, 17.68], [7.088, 5.856, 16.429], [0.459, 6.29, 15.413], [2.45, 10.468, 17.227], [8.372, 9.581, 13.237], [2.268, 4.739, 18.831], [5.033, 1.33, 13.685], [6.538, 0.721, 16.894], [3.207, 5.929, 17.894], [9.497, 0.746, 20.937], [9.719, 9.461, 19.054], [9.573, 9.024, 14.216], [8.746, 10.089, 16.559], [4.764, 5.837, 18.876], [4.937, 9.076, 11.859], [9.905, 6.088, 16.388], [6.931, 4.381, 16.611], [5.293, 7.824, 15.863], [2.823, 1.1, 15.305], [7.58, 0.341, 14.532], [1.933, 7.218, 18.188], [8.518, 2.045, 16.167], [4.662, 8.219, 14.464], [9.127, 7.714, 20.741], [3.362, 1.355, 13.678], [2.833, 0.053, 12.456]]}, "structure_after_r2SCAN": {"cell_angstrom": [10.5, 10.5, 30.0], "elements": "O O O Si O Si O Si O O O Si Si O Si O Si O O Si O O O Si Si O O O Si Si O Si O Si O Si O Si O Si O O Si O Si O O O O Si O O O O O O O O O O Si O Si O Si O O O O O Si O Hf Hf O Hf O O O O O O Hf O Hf Hf O Hf O Hf O O O O O Hf Hf Hf O O Hf O Hf O O O O Hf Hf O O O Hf O O O Hf O O Hf O O O Hf O O O O O O Hf O Hf O O O Hf O O Hf O O Hf O O O P O O P O Mo Mo O O O Mo O O O O O O P O P O O O O O O Mo O", "tags": "111010011010001111101001000000111001010101100100101101010011110010001110222112122122121111221112111212121121212122121122212221212111212212121221111111111111111111111111111111", "positions_angstrom": [[2.548, 5.846, 9.718], [2.121, 8.896, 15.782], [4.706, 0.141, 9.627], [3.048, 6.274, 8.262], [5.719, 5.918, 9.8], [3.704, 4.766, 5.797], [3.866, 1.414, 7.307], [2.112, 9.393, 11.42], [10.131, 9.308, 9.436], [5.513, 8.206, 5.182], [5.102, 6.471, 12.321], [8.765, 9.824, 6.115], [5.03, 0.634, 8.124], [2.208, 0.648, 5.358], [10.128, 8.418, 10.804], [8.679, 8.334, 11.458], [5.643, 7.21, 8.821], [0.33, 6.942, 10.654], [8.481, 1.397, 9.629], [8.962, 6.721, 6.306], [6.402, 8.464, 16.001], [8.94, 5.704, 7.586], [10.147, 10.12, 5.27], [1.862, 6.518, 11.029], [7.987, 1.631, 8.101], [7.657, 6.452, 5.335], [0.04, 3.918, 8.743], [5.44, 9.821, 7.233], [5.764, 9.775, 5.626], [8.961, 4.293, 8.382], [2.658, 7.858, 11.489], [5.63, 9.649, 10.521], [0.565, 1.39, 9.304], [3.611, 1.467, 5.707], [2.461, 5.691, 5.194], [5.336, 7.937, 12.899], [8.666, 0.412, 7.305], [8.176, 3.821, 11.168], [1.766, 6.825, 7.441], [0.841, 10.297, 8.942], [6.324, 6.992, 7.38], [7.999, 4.334, 9.644], [2.841, 3.957, 11.72], [6.371, 1.542, 8.174], [6.106, 6.777, 5.774], [9.047, 0.405, 12.154], [8.414, 3.063, 7.452], [5.112, 5.533, 5.371], [9.799, 3.34, 11.151], [1.471, 6.856, 5.832], [6.255, 8.48, 9.606], [2.132, 9.888, 9.865], [4.819, 0.511, 5.03], [2.075, 5.335, 12.109], [8.879, 8.308, 6.711], [4.424, 4.192, 11.337], [3.632, 4.993, 7.417], [3.628, 3.132, 5.384], [0.571, 9.247, 11.846], [7.429, 2.481, 11.676], [7.993, 1.082, 11.135], [6.817, -0.01, 11.181], [1.202, 9.896, 5.777], [1.726, 8.403, 5.297], [5.626, 5.323, 11.321], [1.096, 9.805, 7.381], [4.09, 7.516, 8.46], [7.354, 10.024, 5.298], [7.128, 4.902, 11.848], [1.935, 3.194, 10.586], [0.453, 2.915, 9.977], [10.402, 6.494, 5.564], [3.929, 8.879, 24.206], [9.186, 8.874, 24.218], [5.076, 0.126, 24.64], [2.895, 8.898, 20.555], [3.994, 0.009, 17.494], [0.15, 1.874, 22.822], [1.291, 7.614, 20.82], [5.401, 5.378, 22.821], [5.072, 3.628, 24.635], [9.603, 6.922, 17.135], [3.925, 5.375, 24.205], [7.932, 1.874, 22.635], [0.322, 0.342, 19.227], [1.267, 0.126, 23.104], [9.392, 3.537, 20.91], [8.024, 8.284, 17.37], [6.839, 1.844, 18.792], [8.079, 3.045, 17.51], [0.152, 8.876, 22.823], [7.927, 5.377, 22.634], [1.5, 0.081, 20.97], [0.754, 0.438, 17.086], [6.759, 3.712, 21.084], [1.262, 7.124, 23.1], [0.438, 3.575, 19.432], [8.333, 5.331, 20.546], [4.166, 3.535, 20.513], [2.636, 0.13, 24.579], [3.01, 2.013, 20.6], [-0.171, 7.12, 24.633], [4.861, 5.48, 20.526], [5.071, 7.126, 24.637], [8.231, 5.884, 15.341], [3.246, 5.055, 15.901], [7.89, 0.126, 24.597], [5.67, 0.24, 18.737], [3.926, 1.875, 24.208], [6.733, 0.188, 20.899], [2.675, 5.372, 22.616], [2.797, 2.945, 13.01], [1.263, 3.624, 23.101], [2.68, 8.887, 22.618], [1.526, 3.443, 21.034], [5.407, 8.879, 22.826], [7.984, 2.14, 20.545], [10.284, 5.458, 19.476], [2.632, 3.627, 24.574], [9.184, 1.871, 24.218], [0.147, 5.373, 22.818], [6.56, 6.525, 20.861], [7.886, 7.126, 24.591], [6.517, 3.626, 23.117], [-0.171, 3.623, 24.636], [5.761, 6.175, 15.268], [2.679, 1.874, 22.617], [1.682, 1.837, 19.082], [2.633, 7.128, 24.569], [9.575, 4.374, 16.824], [8.182, 9.208, 20.518], [4.177, 7.491, 16.788], [9.181, 5.372, 24.217], [4.101, 0.18, 20.095], [7.886, 3.625, 24.591], [7.936, 8.884, 22.635], [0.27, 7.334, 19.156], [-0.167, 0.123, 24.638], [3.965, 7.269, 20.544], [6.521, 0.127, 23.12], [6.896, 9.11, 18.83], [5.406, 1.876, 22.827], [6.516, 7.127, 23.118], [9.536, 2.109, 18.734], [1.822, 9.29, 18.718], [7.81, 4.355, 18.898], [7.648, 0.484, 15.793], [6.897, 8.177, 13.23], [7.006, 6.432, 17.428], [6.912, 5.592, 16.174], [0.271, 5.871, 15.101], [2.292, 10.064, 16.973], [8.32, 9.369, 13.079], [1.981, 4.238, 18.184], [4.959, 1.219, 13.702], [6.371, 0.536, 16.606], [3.005, 5.528, 17.506], [9.297, 0.352, 20.614], [9.567, 9.078, 18.744], [9.487, 8.791, 14.094], [8.583, 9.888, 16.35], [4.516, 5.391, 18.53], [4.87, 9.044, 11.806], [9.718, 5.718, 16.088], [6.704, 4.12, 16.329], [5.169, 7.63, 15.709], [2.689, 0.966, 15.227], [7.43, 0.083, 14.282], [1.797, 6.835, 17.9], [8.37, 1.816, 15.816], [4.558, 8.11, 14.33], [8.954, 7.329, 20.383], [3.291, 1.282, 13.644], [2.755, -0.004, 12.419]]}, "run_times": ["melt and quench of 2 cells with the learned potential PET-MAD, 64 runs (174 atoms): 2,265 to 5,448 s each on 4 vCPUs (AMD EPYC, Intel Xeon).", "r²SCAN relaxation, 127 runs (174 atoms): 117 to 1,138 s each on 16 vCPUs (AMD EPYC, Intel Xeon).", "HSE06 single point, 4 runs (174 atoms): 547 to 857 s each on 16 vCPUs (AMD EPYC)."]}